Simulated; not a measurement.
{"formula": "TiPd5Si", "space_group": "P4/mmm", "property": "phonon-limited electrical resistivity", "method": {"name": "An attempt at harmonic phonons and their coupling to each spin's electrons by linear response in PBEsol, without spin–orbit coupling", "program": "dft", "known_error": "It leaves out magnons and disorder of the spins, and in our tests it gave 0.24 to 0.79 times the measured resistivities of seven magnets that are ordered at 300 K, and Fe's current a polarisation of 21%, against 77% measured in a film (arXiv:2412.20531)."}, "notes": ["It's in PBEsol since we don't run r²SCAN's linear response on magnets."], "caution": "The crystal's structure or ground state is in some doubt; see the notes after the results.", "structure": {"cell": {"a": 3.927, "c": 6.777}, "sites": [["Ti", "1a", 0, 0, 0], ["Pd", "1c", 0.5, 0.5, 0], ["Pd", "4i", 0, 0.5, 0.2861], ["Si", "1d", 0.5, 0.5, 0.5]], "relaxed_in": "r²SCAN", "starting_structure": "a calculated one from the Alexandria database"}, "values": {"resistivity_300K_microohm_cm": null}, "ground_state": {"method": "r²SCAN", "program": "dft", "energy_above_hull_meV_per_atom": 0, "magnetic_order": "antiferromagnetic", "kind_of_order_is_decided_in_this_method": false}, "notes_on_the_results": {"notes": ["No value is given. PBEsol loses its moments, so the response would be of another state than the ground state's. Either state may be the real one.", "The remaining notes are on the crystal's structure and ground state.", "The magnetic order is undecided, since the lowest states are too close to rank with confidence. DFT often gives a metal weak moments that the real one lacks, so this one's may not be real."]}, "run_times": {"this_property": ["PBEsol single point, 3 runs (14 atoms): from 6 s (48 k-points, spin-polarised) to 39 s (490 k-points, spin-polarised) on 4 vCPUs (Intel Xeon), summing to 64 s.", "PBEsol relaxation (14 atoms, 192 k-points, 5 steps): 21 s on 4 vCPUs (Intel Xeon).", "Together these used 5.7 vCPU-minutes."]}}